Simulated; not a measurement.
{"formula": "C11H14N2O5", "space_group": "P-1", "property": "Bader charges", "method": {"name": "r²SCAN+rVV10, with Bader's analysis of the density", "program": "our DFT code", "known_error": "In our tests on over 100 crystals, our DFT code's and VASP's mean charges of an element differed by 0.01 e in the median, and by about 0.3 e at most, in perchlorates, where our DFT code's match a calculation with all the electrons."}, "notes": ["Sites are numbered by element in the order of the structure's list, and are given only where an element's atoms differ by 0.05 e or more.", "A Bader charge is not an oxidation state: in a salt it's usually smaller, and in an alloy it also counts how the atoms share the space.", "Our own script averages the atoms' charges, and gives any maximum of the density on a bond between two like atoms of a non-metal or metalloid to those atoms.", "The remaining notes are on the crystal's structure and ground state.", "In a crystal of molecules, the gap in r²SCAN+rVV10 was typically 35 to 45% narrower than by G₀W₀ in our tests."], "caution": "The crystal's structure or ground state is in some doubt; see the notes after the results.", "structure": {"cell": {"a": 8.559, "b": 8.334, "c": 9.299, "alpha": 70.46, "beta": 62.48, "gamma": 80.37}, "sites": [["C", "2i", 0.0445, 0.2638, 0.038], ["C", "2i", 0.0105, 0.7842, 0.2126], ["C", "2i", 0.1491, 0.1588, 0.7948], ["C", "2i", 0.1164, 0.6874, 0.9674], ["C", "2i", 0.1775, 0.1901, 0.9191], ["C", "2i", 0.1438, 0.7076, 0.0987], ["C", "2i", 0.2387, 0.6143, 0.7092], ["C", "2i", 0.285, 0.068, 0.6716], ["C", "2i", 0.3527, 0.1453, 0.9248], ["C", "2i", 0.3228, 0.4894, 0.1846], ["C", "2i", 0.4933, 0.1205, 0.758], ["H", "2i", 0.0679, 0.2808, 0.1368], ["H", "2i", 0.1345, 0.528, 0.7477], ["H", "2i", 0.2212, 0.452, 0.3149], ["H", "2i", 0.2221, -0.0409, 0.6796], ["H", "2i", 0.2121, 0.74, 0.6368], ["H", "2i", 0.3401, 0.0269, 0.027], ["H", "2i", 0.3164, 0.4129, 0.1123], ["H", "2i", 0.3941, 0.8902, 0.8124], ["H", "2i", 0.3902, 0.2435, 0.9564], ["H", "2i", 0.3656, 0.5663, 0.6317], ["H", "2i", 0.4526, 0.4742, 0.1822], ["H", "2i", 0.4177, 0.1145, 0.429], ["H", "2i", 0.3821, 0.9246, 0.2364], ["H", "2i", 0.5187, 0.2401, 0.6557], ["O", "2i", 0.0752, 0.6841, 0.4428], ["O", "2i", 0.0549, 0.957, 0.3384], ["O", "2i", 0.255, 0.6229, 0.853], ["O", "2i", 0.3023, 0.6681, 0.1045], ["O", "2i", 0.344, 0.1831, 0.508], ["N", "2i", 0.0483, 0.81, 0.3424], ["N", "2i", 0.4335, -0.0019, 0.7123]], "relaxed_in": "r²SCAN+rVV10", "starting_structure": "a measured one from the Crystallography Open Database"}, "values": {"mean_charges_e": {"C": 0.32, "H": 0.11, "O": -0.89, "N": -0.34}, "charges_of_unlike_sites_e": {"C1": 0.0, "C2": 0.21, "C3": 0.03, "C4": 0.54, "C5": 0.01, "C6": 0.62, "C7": 0.44, "C8": 0.92, "C9": 0.01, "C10": 0.41, "C11": 0.35, "H1": 0.08, "H2": 0.06, "H3": 0.09, "H4": 0.04, "H5": 0.05, "H6": 0.02, "H7": 0.02, "H8": 0.38, "H9": 0.03, "H10": 0.06, "H11": 0.07, "H12": 0.61, "H13": 0.04, "H14": 0.03, "O1": -0.46, "O2": -0.47, "O3": -1.16, "O4": -1.16, "O5": -1.18, "N1": 0.41, "N2": -1.09}, "mean_basin_volumes_Å3": {"C": 8.3, "H": 5.8, "O": 15.4, "N": 9.2}}, "ground_state": {"method": "r²SCAN+rVV10", "program": "our DFT code", "energy_above_hull_meV_per_atom": 344, "magnetic_order": "none"}, "notes_on_the_results": {"notes": ["The basins leave out 3% of the cell, where the density is under 0.001 electrons per bohr³.", "The remaining notes are on the crystal's structure and ground state.", "The crystal's relaxation moved far from the starting structure.", "Its cell's c ends 6% longer than in the measured structure from which it began, which is beyond the usual error."]}, "run_times": {"this_property": ["Our DFT code, r²SCAN+rVV10 single point with Bader charges (64 atoms, 80 k-points): 50 s on 16 vCPUs (Intel Xeon)."]}}